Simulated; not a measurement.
{"formula": "OsAs2", "space_group": "Pnnm", "property": "relaxed structure and ground state", "method": {"name": "B3LYP", "program": "dft", "in_general": "The crystal is relaxed with density functional theory in a plane-wave PAW code, using B3LYP, a hybrid functional that was fitted to molecules, with a fifth of exact exchange, with spin. DFT starts from a learned potential's guess (PET-MAD or PET-OMat) where that lies near the starting structure, and from the starting structure too where the guess goes far. A few collinear magnetic orders are tried wherever a moment survives, and the relaxation keeps the starting symmetry unless such an order lowers it. All this is at 0 K, for perfectly ordered crystals, without zero-point energy, spin–orbit coupling, a Hubbard U or long-range dispersion forces. Here r²SCAN relaxes each crystal first and searches its magnetic orders. B3LYP then relaxes it again on a coarser k-mesh, and its energy is corrected to the usual mesh by the change that r²SCAN shows between the two. In HSE06, where we tested it, that leaves an error of about 2 meV per atom in an insulator, and up to 20 in a metal. Where both functionals give a crystal no moments and a gap of over 0.15 eV, and r²SCAN shows that the coarser mesh displaces its structure, that is corrected in the same way."}, "values": {"volume_Å3_per_atom": 17.67, "density_g_per_cm3": 10.65, "formation_energy_eV_per_atom": -0.243, "band_gap_eV": 1.63, "least_direct_gap_eV": 1.92, "magnetic_order": "none"}, "structure": {"cell": {"a": 5.467, "b": 6.281, "c": 3.087}, "sites": [["Os", "2a", 0, 0, 0], ["As", "4g", 0.1717, 0.3675, 0]], "relaxed_in": "B3LYP", "starting_structure": "a measured one from the Crystallography Open Database", "before_relaxation": {"space_group": "Pnnm", "cell": {"a": 5.412, "b": 6.19, "c": 3.013}, "sites": [["Os", "2a", 0, 0, 0], ["As", "4g", 0.1701, 0.3671, 0]]}}, "measured": ["Measured at an unlisted temperature: a = 5.412 Å, b = 6.190 Å and c = 3.013 Å (Acta Chemica Scandinavica A 31, 253, 1977; COD 9009917). The relaxed volume is 5.0% larger. In the measured cell, the relaxed fractional coordinates put every atom within 0.01 Å of its measured place."], "notes_on_the_results": {"notes": ["Relaxed OsAs₂: space group Pnnm, 6 atoms in the primitive cell, 17.67 Å³ per atom, 10.65 g/cm³", "Neighbours: Os has 6 As (2 at 2.49 and 4 at 2.51 Å) and 2 Os at 3.09 Å [OsAs₆ octahedron, angles 76 to 104°]. As has 3 Os (1 at 2.49 and 2 at 2.51 Å) and 1 As at 2.51 Å.", "Formation energy: −0.243 eV per atom, from hcp Os (space group P6_3/mmc) and grey As (space group R-3m).", "Magnetism: no moments. No lower state with moments came from a search in r²SCAN, or from a start with high spins in B3LYP.", "r²SCAN had relaxed the crystal to 17.06 Å³ per atom.", "Band gap (B3LYP): 1.63 eV, indirect, from a point near k = (0, 0.37, 0.19) to a point near k = (0, 0, 0.2). The least direct gap is 1.92 eV, at a point near k = (0.01, 0.26, 0.22). On this structure r²SCAN's gap is 0.74 eV, from a point near k = (0, 0.37, 0.19) to a point near k = (0.5, 0.5, 0.28), and its least direct gap is 1.01 eV. Here k is in the reciprocal axes of the conventional cell."]}, "run_times": {"this_calculation": ["The learned potential PET-MAD, first guess at the structure, which DFT may not use (6 atoms): 12 s on 4 vCPUs (AMD EPYC).", "r²SCAN single point, 5 runs (6 atoms): from 3 s (72 k-points) to 7 s (384 k-points) on 4 vCPUs (AMD EPYC), summing to 28 s.", "r²SCAN relaxation (6 atoms, 168 k-points, 6 steps): 8 s on 4 vCPUs (AMD EPYC).", "B3LYP single point, 3 runs (6 atoms): from 8 s (72 k-points) to 18 s (180 k-points) on 16 vCPUs, summing to 44 s.", "B3LYP single point (6 atoms, 72 k-points, spin-polarised): 27 s on 16 vCPUs (AMD EPYC).", "B3LYP relaxation (6 atoms, 72 k-points, 7 steps): 30 s on 16 vCPUs (AMD EPYC).", "r²SCAN single point with band energies, 5 runs (6 atoms, 216 k-points): from 5 s (bands at 52 k-points) to 8 s (bands at 206 k-points) on 4 vCPUs (AMD EPYC), summing to 29 s.", "B3LYP single point with band energies (6 atoms, 180 k-points, bands at 7 k-points): 20 s on 16 vCPUs (AMD EPYC).", "Together these used 37 vCPU-minutes."]}}